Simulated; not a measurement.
{"formula": "InSn5", "space_group": "Cmmm", "property": "optical response and colour of a metal", "method": {"name": "r²SCAN", "program": "dft", "known_error": "In our tests on 21 metals, its reflectance near 633 nm missed the measured one by 4 percentage points in the median, but by 19 to 28 in copper, TiN and AuAl₂, and in an earlier test by 38 in VN."}, "notes": ["The spectrum is that of independent particles, without local fields or spin–orbit coupling. The free electrons' damping isn't calculated, but taken as 0.1 eV. The transitions between bands are smeared by 0.1 eV, and their lifetimes, which would smooth peaks and dips, are left out.", "A reflectance is a flat surface's at normal incidence, and the colour is that of its mirror reflection in daylight. They and ε are means over polarisations. The film is free-standing and has that mean ε, and the sunlight is AM1.5G. The sphere is far smaller than the wavelength, and a value for a range is a mean over photon energy. The dip is the lowest clear local minimum from 390 to 750 nm, and its place is only rough.", "The lowest plasmon is taken as the first energy at which ε₁ rises through zero with an ε₂ under 2, or under 5 if that zero is sharp. The strongest peak of energy loss can lie far higher. Over 8 eV ε₁ often grazes zero, so the plasmon can be many eV wide, and another zero could have counted. Its energy hasn't been tested against measurement.", "The remaining notes are on the crystal's structure and ground state.", "r²SCAN puts grey tin, the reference for Sn, about 0.1 eV per atom too far below white tin, the metal (against the real difference in Mehl et al., arXiv:2010.07168). So a metal's formation energy can be about 0.1 eV too high for each Sn atom, as our fit to measured intermetallics also finds, with a wide scatter. That changes its energy above the hull only where elemental Sn is a competing phase."], "caution": "The crystal's structure or ground state is in some doubt; see the notes after the results.", "values": {"unscreened_plasma_energy_of_free_electrons_eV": 9.63, "least_unscreened_plasma_energy_over_polarisations_eV": 9.52, "polarisation_of_plasmon_and_onset": "none, as they are those of the mean ε", "lowest_plasmon_eV": 12.93, "interband_onset_eV": null, "reflectance_percent": {"450 nm": 87, "550 nm": 87, "633 nm": 84, "650 nm": 83}, "permittivity_at_633_nm": {"ε1": -39, "ε2": 30}, "dip_in_reflectance": {"wavelength_nm": 700, "reflectance_percent": 82}, "interband_ε2": {"0.5 eV": 134, "0.75 eV": 50, "1 eV": 33, "1.25 eV": 33, "1.5 eV": 32, "2 eV": 28, "3 eV": 7.1, "5 eV": 1.3}, "plasmonic_quality_−ε1/ε2_at_633_nm": 1.3, "colour_CIELAB": {"L*": 94, "a*": -1, "b*": -1, "C*": 1}, "sunlight_absorbed_by_an_opaque_piece_percent": 12, "daylight_through_a_10_nm_film_percent": 10, "width_of_hyperbolic_range_eV": 0.0, "absorption_of_a_small_sphere_in_water_um2_per_um3": {"400 to 700 nm": 4.0, "700 to 1350 nm": 1.4}, "mean_interband_ε2_from_800_to_2500_nm": 47}, "structure": {"cell": {"a": 4.212, "b": 15.694, "c": 4.917}, "sites": [["In", "2a", 0, 0, 0], ["Sn", "2c", 0.5, 0, 0.5], ["Sn", "4i", 0, 0.3316, 0], ["Sn", "4j", 0, 0.1647, 0.5]], "relaxed_in": "r²SCAN", "starting_structure": "a calculated one from the Alexandria database"}, "ground_state": {"method": "r²SCAN", "program": "dft", "energy_above_hull_meV_per_atom": 199, "magnetic_order": "none"}, "notes_on_the_results": {"notes": ["The free electrons' plasma energy is 9.63 eV (9.5 along a, 9.7 along b and 9.7 along c). With the transitions between bands, the lowest plasmon lies at 12.93 eV, where the mean ε₁ rises through zero and ε₂, with the free electrons' part, is 0.15.", "The mean ε₂ of the transitions between bands is already over 1 at 0.3 eV, the lowest energy that is looked at, so no onset is given. A clear window, in which it stays under 1 just above the plasmon, is looked for only where the plasmon lies under 5 eV.", "At 633 nm, depending on the polarisation, it reflects 78% along a, 86% along b and 88% along c, a contrast of 10 points.", "The absorption of a small sphere of it in water has no strong, clear peak between 0.5 and 5 eV, but rises to 51 μm² per μm³ by 5 eV. The sphere's plasmon needs ε₁ near −3.5 and a small ε₂.", "The remaining notes are on the crystal's structure and ground state.", "Started from a learned potential's guess instead, DFT relaxes the crystal into another form, with space group Cmmm and 28.08 Å³ per atom, which is 7 meV per atom lower, and which the energy above the hull doesn't count."]}, "run_times": {"this_property": ["r²SCAN single point with independent-particle optics (6 atoms, 400 k-points, 100-point k-mesh for the optics, 89 bands, k·p interpolation between the k-points): 95 s on 4 vCPUs (AMD EPYC)."]}}